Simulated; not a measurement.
{"formula": "SrCaNi(PO4)2", "space_group": "P-1", "property": "altermagnetism and spin splitting", "method": {"name": "r²SCAN+U (U = 2.4 eV on Ni)", "program": "dft", "known_error": "Its classing of a given order agreed with a second analysis for all 137 antiferromagnets in our tests, so it is as sure as the calculated order and structure."}, "notes": ["The remaining notes are on the crystal's structure and ground state.", "In our tests on oxides of divalent Mn or Ni, the gap in r²SCAN with a U was mostly too narrow, by up to 1.8 eV.", "r²SCAN+U can choose the wrong magnetic order, or give one to a crystal that really has none."], "structure": {"cell": {"a": 5.627, "b": 6.855, "c": 9.312, "alpha": 109.12, "beta": 101.34, "gamma": 98.41}, "sites": [["Sr", "2i", 0.23, 0.1931, 0.4343], ["Ca", "2i", 0.5139, 0.4238, 0.164], ["Ni", "2i", 0.1425, 0.852, 0.0585], ["P", "2i", 0.1134, 0.5827, 0.2746], ["P", "2i", 0.3434, 0.0339, 0.7998], ["O", "2i", 0.0838, 0.4095, 0.1109], ["O", "2i", 0.1094, 0.4578, 0.6596], ["O", "2i", 0.1335, 0.9666, 0.8737], ["O", "2i", 0.1452, 0.7997, 0.2578], ["O", "2i", 0.2353, 0.0048, 0.6301], ["O", "2i", 0.3541, 0.5664, 0.3797], ["O", "2i", 0.4557, 0.0999, 0.1906], ["O", "2i", 0.4887, 0.2646, 0.905]], "relaxed_in": "r²SCAN+U (U = 2.4 eV on Ni)", "starting_structure": "a calculated one from the Materials Project"}, "values": {"is_altermagnet": false, "largest_spin_moment_within_a_sphere_μB": 1.71}, "ground_state": {"method": "r²SCAN+U", "program": "dft", "energy_above_hull_meV_per_atom": 22, "magnetic_order": "antiferromagnetic"}, "notes_on_the_results": {"notes": ["In the calculated order, spins are parallel out to 3.10 Å, and opposed in all of the Ni–Ni pairs at 4.54 Å and in all at 4.72 Å. The real crystal's pattern can be another.", "It isn't an altermagnet, since a translation takes one spin's atoms to the other's, which makes the two spins' bands the same at every k-point. None of the orders that were searched is one."]}}